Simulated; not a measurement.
{"formula": "NaOsBr6", "space_group": "C2/c", "property": "effective masses", "method": {"name": "r²SCAN+rVV10 without spin–orbit coupling or phonons, as the bare bands' conductivity masses, averaged over each edge's carriers at 300 K", "program": "The DFT code and BoltzTraP2 26.3.1", "known_error": "We have no test on magnets, whose masses depend strongly on the functional."}, "notes": ["A carrier's mass is the harmonic mean over directions.", "The distance to the next band is the least at one k-point, among the states within 0.1 eV of the edge.", "Spin–orbit coupling on its heavy atoms can change the masses markedly.", "Spin–orbit coupling splits a degenerate valence top, and can make the holes' density-of-states mass lighter.", "The moments are held in their order, which a real crystal may have lost at 300 K. Another order, even of nearly the same energy, can halve or double a heavy mass.", "Values are capped at 50 mₑ. A heavier mass is only rough, and the interpolation's noise can make it far too light.", "The remaining notes are on the crystal's structure and ground state.", "Without a U, the gap in r²SCAN+rVV10 of a compound with moments on an open d shell can be several times too narrow.", "With spin–orbit coupling a gap in r²SCAN+rVV10 is usually too narrow, so it needn't be nearer the real one than the gap without.", "The magnetic orders were compared without spin–orbit coupling, which is strong on Os, and can change which is lowest.", "r²SCAN+rVV10 can choose the wrong magnetic order, or give one to a crystal that really has none."], "caution": "Some of these results are doubtful; see the notes after them.", "structure": {"cell": {"a": 9.843, "b": 8.152, "c": 11.508, "beta": 79.83}, "sites": [["Na", "4e", 0, 0.0247, 0.25], ["Os", "4c", 0.25, 0.25, 0], ["Br", "8f", 0.0189, 0.3343, 0.096], ["Br", "8f", 0.179, 0.2708, 0.8027], ["Br", "8f", 0.1807, 0.0404, 0.5152]], "relaxed_in": "r²SCAN+rVV10", "starting_structure": "a calculated one from the Alexandria database"}, "values": {"electron_mass_mₑ": 2.8, "electron_masses_by_direction_mₑ": {"along c": 1.4, "along b": 2.8, "normal to the bc plane": "over 50"}, "electron_density_of_states_mass_mₑ": 3.6, "effective_density_of_conduction_states_at_300_K_per_cm3": 1.7e+20, "distance_to_the_next_conduction_band_of_its_spin_eV": 0.0, "hole_mass_mₑ": 2.7, "hole_masses_by_direction_mₑ": {"at 4° from a": 1.7, "along b": 2.4, "at 4° from the normal to the ab plane": 8.7}, "hole_density_of_states_mass_mₑ": 4.9, "effective_density_of_valence_states_at_300_K_per_cm3": 2.7e+20, "distance_to_the_next_valence_band_of_its_spin_eV": 0.0}, "ground_state": {"method": "r²SCAN+rVV10", "program": "dft", "energy_above_hull_meV_per_atom": 12, "magnetic_order": "antiferromagnetic"}, "notes_on_the_results": {"notes": ["Electrons: 1.41 mₑ along c, 2.80 along b and 140 normal to the bc plane, with a harmonic mean of 2.80. Their density-of-states mass, with all bands and valleys, is 3.60 mₑ. At the edge's own wavevector, the next band of its spin lies 0.19 eV higher. Among the states within 0.1 eV of the edge, that vertical distance falls to zero.", "Two bands of one spin meet at the valence top, to within 5 meV.", "The gap of these bands, 0.68 eV, is well under HSE06's, 1.42, so their edges may be other states than the real ones, or have other shapes.", "The magnetic cell is twice as large as the crystal's primitive cell. That folds the bands, so the next band can be the same one, brought from another wavevector.", "The remaining notes are on the crystal's structure and ground state.", "The crystal's relaxation moved far from the starting structure.", "The ground state's band edges weren't searched for again with spin–orbit coupling, so its gap with that may be too wide."]}, "run_times": {"this_property": ["r²SCAN+rVV10 single point with band energies, 7 runs (32 atoms, 48 k-points, spin-polarised): from 48 s (bands at 22 k-points) to 3.0 min (bands at 265 k-points) on 16 vCPUs, summing to 12 min.", "BoltzTraP2, band interpolation and Boltzmann transport (32 atoms, 34 bands, 413 irreducible k-points): 5 s on 4 vCPUs (AMD EPYC).", "Together these used 3.2 vCPU-hours."]}}